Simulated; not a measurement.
{"formula": "Fe3GaB", "space_group": "C2/m", "property": "Bader charges", "method": {"name": "r²SCAN, with Bader's analysis of the density", "program": "our DFT code", "known_error": "In our tests on over 100 crystals, our DFT code's and VASP's mean charges of an element differed by 0.01 e in the median, and by about 0.3 e at most, in perchlorates, where our DFT code's match a calculation with all the electrons."}, "notes": ["Sites are numbered by element in the order of the structure's list, and are given only where an element's atoms differ by 0.05 e or more.", "A Bader charge is not an oxidation state: in a salt it's usually smaller, and in an alloy it also counts how the atoms share the space.", "Our own script averages the atoms' charges, and gives any maximum of the density on a bond between two like atoms of a non-metal or metalloid to those atoms.", "Electrons between the atoms, as in an electride, count as an atom's unless the density has a maximum there.", "The remaining notes are on the crystal's structure and ground state.", "r²SCAN puts the magnetic metals Cr, Fe and Co too low in energy beside many of their compounds, so one that has been made can seem unstable, most of all where that element is among its competing phases.", "r²SCAN can give a metal moments that are too large, or that the real one lacks, and can choose the wrong order."], "structure": {"cell": {"a": 9.561, "b": 2.896, "c": 7.969, "beta": 91.63}, "sites": [["Fe", "4i", 0.0527, 0, 0.3626], ["Fe", "4i", 0.2343, 0, 0.6362], ["Fe", "4i", 0.4338, 0, 0.1601], ["Ga", "4i", 0.1591, 0, 0.0891], ["B", "4i", 0.4117, 0, 0.4471]], "relaxed_in": "r²SCAN", "starting_structure": "a calculated one from the Alexandria database"}, "values": {"mean_charges_e": {"Fe": 0.24, "Ga": -0.05, "B": -0.67}, "charges_of_unlike_sites_e": {"Fe1": 0.15, "Fe2": 0.4, "Fe3": 0.17}, "mean_basin_volumes_Å3": {"Fe": 10.9, "Ga": 14.4, "B": 7.9}}, "ground_state": {"method": "r²SCAN", "program": "our DFT code", "energy_above_hull_meV_per_atom": 84, "magnetic_order": "antiferromagnetic"}, "run_times": {"this_property": ["Our DFT code, r²SCAN single point with Bader charges (20 atoms, 432 k-points, spin-polarised): 77 s on 16 vCPUs (AMD EPYC)."]}}